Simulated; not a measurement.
{"material": "amorphous SiO₂/largely crystalline HfO₂ with an oxide layer of 50% Ac and 50% P", "family": "dipole layers between amorphous silica and largely crystalline hafnia", "design": {"dopant": "P", "codopant": "Ac", "share": 50}, "added_cations_1e14_per_cm2": {"Ac": 3.63, "P": 3.63}, "method": "Learned potentials made this structure. NEP89 quenched the two films, and PET-MAD relaxed them, and then, with every mass set to 25 u, melted the middle of the stack at 5000 K, held it at 3200 K for 4.5 ps, cooled it to 1400 K in 9 ps and then to 100 K, and relaxed it. r²SCAN at 500 eV (PAW, Γ point, dipole correction) then relaxed it for up to 12 steps, towards 0.12 eV/Å. Atoms tagged 0 stayed where the potentials put them, and those tagged 2 moved as one body. The undoped stacks' and crystalline oxides' values were calculated beforehand in the DFT code, with the same PAW files. A threshold shift is the vacuum step of a blank, which is the same stack with a layer of HfO₂, less this stack's. In trials with P alone, no chain of bonds joined the silica to the hafnia in 3 of 16 cells. The shift of such a cell is that of two separate faces with the oxide between them, and not of a bonded gate stack.", "check_against_measurements": "This method missed its check: for six elements, differences between mean shifts were 0.32 V off, where 0.25 was allowed and predicting no change gives 0.44. That supports a large change's direction, and not its size. The other quantities are unchecked. No measured shift was compared for Ac. No measured shift was compared for P.", "limits": "There is no silicon channel, gate metal or fixed charge, and the layer was put at the interface by hand. The potentials have no explicit long-range electrostatics. PET-MAD's energies favour large dipoles more than r²SCAN's do, so it probably exaggerates differences between layers. The slab's free faces can set its gap. The melt's height is fixed by an assumed volume for each oxide, which the added thickness mostly repeats.", "note": "This is one small glass. Its step scatters from glass to glass by 0.6 to 1.2 V, depending on the layer, so only the mean of many is a prediction. A state's shares are as the DFT code divides it among the atoms, and another division would give other shares.", "zero_of_the_shifts": "The blank only adds HfO₂ to HfO₂, which should shift nothing, yet its vacuum step lies 0.26 ± 0.05 V from that of the stack with no layer, for an unknown cause. So the zero of these shifts is unsure by about that much, and those from the blank were mostly more negative than the measured ones.", "threshold_shift_of_all_cells_V": {"mean": -0.328, "standard_error": 0.091, "cells": 127, "mean_from_the_stack_with_no_layer": -0.067}, "r2SCAN": {"vacuum_step_hafnia_less_silica_eV": -0.303, "slab_gap_eV": 4.548, "highest_filled_state_shares": {"O": 0.95, "Si": 0.0, "Hf": 0.03, "Ac": 0.01, "P": 0.0}, "lowest_empty_state_shares": {"O": 0.4, "Si": 0.0, "Hf": 0.6, "Ac": 0.0, "P": 0.0}, "threshold_shift_V": -1.602, "largest_force_left_eV_per_angstrom": 0.097, "dopants": {"Ac": {"effective_coordination_number": 5.34, "oxygen_bond_angstrom": 2.531, "share_of_its_oxygens_on_Si": 0.28, "share_of_its_oxygens_on_Hf": 0.39}, "P": {"effective_coordination_number": 3.91, "oxygen_bond_angstrom": 1.537, "share_of_its_oxygens_on_Si": 0.38, "share_of_its_oxygens_on_Hf": 0.25}}, "Si_O_Si_bridges": 43, "oxygens_on_one_Si": 10, "O_O_bonds": 0}, "structure_from_the_learned_potentials": {"cell_angstrom": [10.5, 10.5, 30.0], "elements": "O O O O O Si O Si O O O O Si O Si O Si O Si O O O O Si O Si Si Si O Si O O O Si O Si Si O Si Si O O Si O O Si O Si O O O O O O O Si Si O O O O Si O O O O O O Si O O Si O Hf O O O O Hf Hf O O Hf O O Hf O O Hf O Hf O O O O O Hf O Hf O O O O O O O Hf O O O Hf Hf Hf O O Hf O Hf Hf O O O Hf Hf Hf O O O O O O Hf Hf Hf O O Hf O O O O O O Hf O O O O O O O O O Ac P Ac O O O O Ac P O O O P P Ac", "tags": "000101110101011001100000000101101110000000101101110011000101111110111101122221211211221121212222121122221221211221121212221111222112111211111212111111111111111111111111", "positions_angstrom": [[1.98, 3.914, 7.844], [7.871, 2.614, 7.962], [5.545, 5.747, 6.466], [4.681, 7.743, 9.98], [4.013, 0.08, 5.886], [10.476, 1.474, 11.149], [3.341, 4.501, 10.34], [4.692, 1.967, 12.164], [9.98, 6.447, 5.084], [7.586, 0.76, 14.555], [4.756, 4.007, 8.233], [0.71, 8.447, 12.398], [0.583, 4.335, 8.573], [9.011, 1.683, 10.437], [3.453, 8.157, 10.952], [0.914, 9.46, 8.823], [7.845, 2.907, 6.347], [3.171, 2.365, 12.572], [2.028, 10.464, 9.389], [8.814, 4.104, 5.826], [8.344, 1.584, 5.511], [6.611, 7.559, 8.143], [1.002, 4.284, 5.43], [5.262, 9.753, 6.502], [1.362, 9.98, 6.31], [8.335, 0.04, 6.034], [10.143, 5.045, 5.924], [6.824, 2.174, 14.516], [5.351, 8.254, 5.878], [7.356, 5.217, 11.01], [9.833, 5.279, 13.802], [2.798, 0.661, 8.137], [10.286, 0.336, 12.35], [7.436, 8.401, 11.256], [4.924, 0.3, 12.084], [9.176, 7.733, 5.722], [5.084, 4.227, 6.664], [10.095, 8.07, 7.019], [2.203, 3.553, 6.256], [0.196, 9.522, 7.375], [6.27, 3.27, 6.096], [4.989, 9.603, 8.089], [8.342, 4.796, 13.967], [9.394, 0.018, 7.289], [8.075, 3.257, 14.466], [4.763, 3.96, 9.859], [2.123, 1.965, 5.951], [2.132, 5.302, 10.998], [8.923, 8.989, 11.49], [5.87, 4.974, 10.454], [6.756, 10.362, 6.373], [8.835, 9.25, 5.105], [2.486, 6.886, 11.117], [6.812, 9.249, 10.041], [10.26, 2.956, 8.746], [2.582, 0.539, 6.538], [6.294, 7.138, 6.596], [2.907, 9.558, 10.387], [7.734, 7.048, 5.915], [1.255, 2.696, 14.422], [7.491, 4.891, 12.577], [1.732, 3.119, 12.976], [8.302, 4.24, 10.088], [5.81, 2.441, 13.235], [1.227, 1.06, 10.236], [10.331, 5.324, 7.527], [4.986, 2.523, 10.644], [0.869, 5.079, 9.996], [8.749, 2.867, 9.314], [5.956, 2.273, 15.895], [3.7, 4.014, 5.848], [5.738, 8.556, 9.055], [8.103, 5.861, 17.629], [1.801, 7.425, 23.388], [5.299, 0.742, 24.916], [0.051, 1.056, 23.09], [5.298, 3.549, 24.854], [1.695, 4.897, 21.114], [8.802, 2.175, 23.383], [7.121, 3.552, 20.759], [7.22, 10.252, 18.895], [1.799, 0.742, 24.911], [3.393, 3.685, 20.823], [0.135, 5.291, 19.232], [5.302, 8.802, 24.862], [5.302, 7.426, 23.393], [6.181, 4.95, 19.588], [3.462, 7.969, 19.302], [3.552, 10.091, 24.488], [8.795, 0.849, 17.095], [0.053, 10.093, 24.486], [4.658, 6.204, 17.353], [3.55, 1.057, 23.096], [8.801, 5.99, 24.913], [5.296, 5.989, 24.916], [7.055, 8.834, 22.911], [1.777, 1.262, 19.402], [0.051, 6.309, 23.094], [8.791, 1.086, 19.072], [5.331, 10.141, 20.8], [1.799, 5.989, 24.909], [3.55, 6.309, 23.093], [1.797, 3.549, 24.849], [7.05, 6.31, 23.101], [7.617, 5.711, 15.162], [3.544, 3.579, 22.899], [0.048, 4.838, 24.478], [7.066, 7.613, 19.345], [0.05, 8.829, 22.908], [8.959, 7.722, 21.134], [10.471, 3.791, 20.713], [3.547, 4.839, 24.48], [5.3, 2.175, 23.387], [8.82, 2.432, 21.203], [7.27, 7.875, 16.337], [7.052, 10.092, 24.492], [8.673, 4.965, 20.723], [1.8, 2.174, 23.38], [7.115, 9.205, 20.648], [1.804, 8.8, 24.857], [8.8, 3.551, 24.852], [0.046, 3.58, 22.895], [1.832, 6.382, 19.704], [5.229, 6.704, 19.418], [0.109, 9.13, 20.735], [8.907, 10.27, 20.764], [7.049, 3.583, 22.901], [7.051, 1.06, 23.102], [8.802, 8.801, 24.865], [0.925, 9.444, 15.984], [1.742, 7.68, 21.276], [7.049, 4.84, 24.485], [8.962, 6.489, 19.45], [3.673, 9.157, 20.904], [0.25, 7.823, 19.13], [8.806, 0.743, 24.913], [1.725, 9.062, 17.662], [1.79, 2.393, 21.212], [0.284, 10.334, 18.896], [5.207, 7.55, 21.253], [3.328, 2.672, 19.054], [3.56, 8.833, 22.906], [3.608, 8.413, 16.61], [8.802, 7.428, 23.393], [3.15, 6.241, 15.308], [2.103, 6.747, 17.504], [6.482, 8.788, 12.543], [7.255, 2.534, 19.0], [4.026, 8.513, 12.466], [0.066, 2.416, 19.186], [9.45, 9.189, 13.985], [9.624, 7.019, 16.063], [0.494, 2.759, 11.94], [0.859, 6.927, 14.459], [9.987, 9.293, 12.584], [5.299, 3.525, 17.784], [3.654, 5.353, 19.679], [5.098, 9.754, 14.401], [7.606, 6.836, 10.923], [5.255, 2.828, 21.226], [6.567, 10.119, 16.544], [3.445, 6.889, 16.644], [1.932, 4.74, 12.536], [1.956, 10.259, 20.814], [2.789, 0.16, 18.067], [8.174, 6.657, 16.306], [5.138, 9.511, 12.951], [10.145, 0.906, 15.206]]}, "structure_after_r2SCAN": {"cell_angstrom": [10.5, 10.5, 30.0], "elements": "O O O O O Si O Si O O O O Si O Si O Si O Si O O O O Si O Si Si Si O Si O O O Si O Si Si O Si Si O O Si O O Si O Si O O O O O O O Si Si O O O O Si O O O O O O Si O O Si O Hf O O O O Hf Hf O O Hf O O Hf O O Hf O Hf O O O O O Hf O Hf O O O O O O O Hf O O O Hf Hf Hf O O Hf O Hf Hf O O O Hf Hf Hf O O O O O O Hf Hf Hf O O Hf O O O O O O Hf O O O O O O O O O Ac P Ac O O O O Ac P O O O P P Ac", "tags": "000101110101011001100000000101101110000000101101110011000101111110111101122221211211221121212222121122221221211221121212221111222112111211111212111111111111111111111111", "positions_angstrom": [[1.98, 3.914, 7.844], [7.871, 2.614, 7.962], [5.545, 5.747, 6.466], [4.689, 7.764, 9.97], [4.013, 0.08, 5.886], [10.464, 1.541, 11.139], [3.355, 4.574, 10.308], [4.71, 2.014, 12.095], [9.98, 6.447, 5.084], [7.583, 0.85, 14.393], [4.756, 4.007, 8.233], [0.768, 8.588, 12.299], [0.583, 4.335, 8.573], [8.984, 1.759, 10.456], [3.458, 8.195, 10.934], [0.914, 9.46, 8.823], [7.845, 2.907, 6.347], [3.186, 2.395, 12.49], [2.013, 10.482, 9.392], [8.814, 4.104, 5.826], [8.344, 1.584, 5.511], [6.611, 7.559, 8.143], [1.002, 4.284, 5.43], [5.262, 9.753, 6.502], [1.362, 9.98, 6.31], [8.335, 0.04, 6.034], [10.143, 5.045, 5.924], [6.846, 2.274, 14.403], [5.351, 8.254, 5.878], [7.361, 5.298, 10.956], [9.806, 5.426, 13.71], [2.798, 0.661, 8.137], [10.253, 0.42, 12.336], [7.475, 8.48, 11.212], [4.956, 0.355, 11.976], [9.176, 7.733, 5.722], [5.084, 4.227, 6.664], [10.095, 8.07, 7.019], [2.203, 3.553, 6.256], [0.196, 9.522, 7.375], [6.27, 3.27, 6.096], [4.989, 9.603, 8.089], [8.337, 4.897, 13.89], [9.394, 0.018, 7.289], [8.112, 3.341, 14.359], [4.772, 4.019, 9.848], [2.123, 1.965, 5.951], [2.139, 5.352, 10.979], [8.968, 9.063, 11.388], [5.884, 5.052, 10.38], [6.756, 10.362, 6.373], [8.835, 9.25, 5.105], [2.472, 6.941, 11.068], [6.833, 9.307, 9.988], [10.26, 2.956, 8.746], [2.582, 0.539, 6.538], [6.294, 7.138, 6.596], [2.925, 9.598, 10.363], [7.734, 7.048, 5.915], [1.309, 2.765, 14.376], [7.461, 4.961, 12.511], [1.769, 3.177, 12.929], [8.312, 4.32, 10.025], [5.824, 2.537, 13.13], [1.186, 1.077, 10.207], [10.331, 5.324, 7.527], [5.007, 2.575, 10.582], [0.876, 5.104, 9.973], [8.74, 2.914, 9.313], [5.972, 2.398, 15.769], [3.7, 4.014, 5.848], [5.749, 8.569, 9.055], [7.847, 6.014, 17.552], [1.698, 7.769, 23.227], [5.196, 1.086, 24.754], [-0.052, 1.399, 22.928], [5.195, 3.893, 24.692], [1.585, 5.198, 20.949], [8.699, 2.519, 23.222], [7.016, 3.856, 20.603], [7.099, 10.587, 18.789], [1.696, 1.086, 24.75], [3.306, 3.986, 20.645], [0.024, 5.604, 19.072], [5.199, 9.146, 24.7], [5.199, 7.77, 23.231], [6.042, 5.252, 19.499], [3.34, 8.286, 19.14], [3.449, 10.435, 24.326], [8.707, 1.092, 16.975], [-0.05, 10.437, 24.324], [4.611, 6.484, 17.233], [3.447, 1.4, 22.934], [8.698, 6.334, 24.752], [5.193, 6.332, 24.754], [6.952, 9.178, 22.749], [1.669, 1.582, 19.244], [-0.052, 6.652, 22.932], [8.691, 1.384, 18.92], [5.215, 10.466, 20.656], [1.696, 6.333, 24.748], [3.447, 6.653, 22.932], [1.694, 3.893, 24.687], [6.947, 6.654, 22.939], [7.544, 5.772, 15.07], [3.441, 3.923, 22.737], [-0.055, 5.182, 24.316], [6.959, 7.943, 19.168], [-0.053, 9.173, 22.746], [8.86, 8.023, 20.965], [10.362, 4.106, 20.544], [3.444, 5.183, 24.318], [5.196, 2.519, 23.225], [8.728, 2.758, 21.067], [7.222, 8.011, 16.112], [6.949, 10.436, 24.33], [8.563, 5.279, 20.549], [1.696, 2.518, 23.218], [6.999, 9.52, 20.5], [1.701, 9.144, 24.696], [8.696, 3.895, 24.691], [-0.057, 3.924, 22.734], [1.728, 6.674, 19.556], [5.133, 7.002, 19.274], [0.004, 9.449, 20.574], [8.802, 10.576, 20.635], [6.946, 3.927, 22.739], [6.948, 1.404, 22.94], [8.699, 9.145, 24.704], [0.857, 9.538, 15.878], [1.642, 7.995, 21.12], [6.946, 5.184, 24.323], [8.849, 6.786, 19.281], [3.564, 9.482, 20.743], [0.172, 8.131, 18.964], [8.702, 1.087, 24.751], [1.672, 9.303, 17.574], [1.692, 2.709, 21.055], [0.174, 10.642, 18.772], [5.11, 7.894, 21.094], [3.224, 2.988, 18.894], [3.456, 9.177, 22.744], [3.583, 8.698, 16.513], [8.699, 7.772, 23.232], [3.179, 6.554, 15.146], [2.05, 6.992, 17.317], [6.516, 8.874, 12.49], [7.197, 2.869, 18.85], [4.061, 8.565, 12.42], [-0.038, 2.737, 19.026], [9.442, 9.174, 13.886], [9.542, 7.028, 16.099], [0.523, 2.825, 11.89], [0.786, 7.148, 14.493], [10.009, 9.361, 12.513], [5.277, 3.815, 17.57], [3.551, 5.684, 19.564], [5.075, 9.87, 14.31], [7.622, 6.913, 10.873], [5.153, 3.114, 21.082], [6.5, 10.274, 16.431], [3.417, 7.177, 16.499], [1.97, 4.784, 12.499], [1.851, 10.58, 20.67], [2.661, 0.458, 17.924], [8.057, 6.754, 16.206], [5.162, 9.587, 12.875], [10.086, 1.044, 15.086]]}, "run_times": ["melt and quench of 2 cells with the learned potential PET-MAD, 64 runs (168 atoms): 2,144 to 7,727 s each on 4 vCPUs (AMD EPYC, Intel Xeon).", "r²SCAN relaxation, 127 runs (168 atoms): 392 to 2,006 s each on 16 vCPUs (AMD EPYC, Intel Xeon).", "HSE06 single point, 4 runs (168 atoms): 931 to 1,715 s each on 16 vCPUs (AMD EPYC, Intel Xeon)."]}